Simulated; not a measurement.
{"material": "amorphous Cu₇₀Mo₃₀", "family": "amorphous metals", "design": {"base": "Cu", "second": "Mo", "second_percent": 30, "third": null, "third_percent": 0, "fourth": null, "fourth_percent": 0}, "nominal_atomic_percent": {"Cu": 70.0, "Mo": 30.0}, "method": "One cell of this glass, which learned potentials quenched from the melt and DFT then relaxed. One cell's values scatter about the glass's. So fast a quench leaves more disorder than a real glass has, and the composition may really crystallise or unmix. VASP then calculated the cells in r²SCAN at one k-point, without spin. A cell counts as relaxed if no force is over 0.15 eV/Å. For the moduli, our DFT code relaxed the atoms of this cell further, to a tolerance of 0.01 eV/Å, in r²SCAN at one k-point, at VASP's volume and with spin treated as in VASP. No atom moved by more than 0.12 Å. Our DFT code then relaxed the atoms again under each of six strains, at ±1%. A cell gives no moduli if an atom then moves by over 0.15 Å. One k-point is coarse for a metal, so a finer mesh could move the moduli either way. The moduli are Voigt's averages, an upper bound. Neighbours are counted within the mean of their solid-angle shells, and their means are over the atoms. The mean bond length averages each kind of bond's median. The formation energy is from the elements' crystals and molecules, whose runs had their own cutoff and k-meshes, with no correction.", "check_against_measurements": {"summary": "Against measurements on amorphous metals, this method's mean error, and its root-mean-square error in a change, were: density 3% high and 9% (31 cases); Young's modulus 9% low and 17% (58 cases, and 2 with no value). Over amorphous materials of all sorts, they were 1% high and 2% for 50 bond lengths, and 1% high and 13% for 53 coordination numbers. No formation energy or thermal conductivity was compared. Magnetisations were compared almost only for alloys rich in Fe, Co and Ni. The spins start parallel, so a dilute alloy can keep a moment here and really be no ferromagnet, as Co₄₅Y₅₅ did, with 0.12 T. Moduli for which DFT relaxed the atoms under strain, as here, weren't compared with measurements. In those that were, a learned potential proposed how the atoms shift, which relaxes them less fully, and so gives stiffer values. So this record's method is probably further below measured moduli, on average, than that comparison shows.", "properties": {"density": {"bar": "missed, with an error in a change of 9%, against a bar of 5.5% and 80% for predicting no change", "least_change_taken_as_resolved": "10%"}, "Young's modulus": {"bar": "unchecked", "least_change_taken_as_resolved": "22%"}}}, "caution": "Some of these results are doubtful; see the notes after them.", "atoms_in_the_cell": {"Cu": 70, "Mo": 30}, "density_g_per_cm3": 9.3, "youngs_modulus_gpa": 93.31, "mean_coordination": 12.48, "mean_bond_length_angstrom": 2.652, "formation_energy_ev_per_atom": 0.229, "bulk_modulus_gpa": 171.176, "shear_modulus_gpa": 33.109, "failures": [], "structure_from_the_learned_potential": {"cubic_cell_side_angstrom": 10.93, "positions_angstrom": {"Cu": [[8.539, 5.439, 4.178], [6.649, 3.796, 9.151], [5.417, 5.75, 10.111], [1.473, 4.07, 10.051], [9.377, 9.356, 10.241], [1.898, 7.374, 7.641], [2.59, 10.499, 7.74], [6.788, 6.066, 8.072], [4.179, 1.075, 8.798], [8.21, 2.605, 7.542], [7.379, 9.876, 9.107], [3.607, 8.73, 6.482], [2.851, 6.129, 10.067], [1.599, 0.989, 6.014], [0.295, 1.445, 10.569], [1.655, 6.113, 3.551], [5.807, 5.904, 4.758], [0.47, 6.742, 9.538], [1.761, 8.088, 0.061], [9.848, 7.246, 0.299], [2.211, 10.798, 10.177], [7.136, 4.257, 6.047], [0.812, 3.161, 6.651], [8.438, 6.483, 6.329], [4.679, 7.755, 0.217], [0.37, 0.427, 8.323], [9.654, 4.232, 6.155], [5.879, 8.029, 9.075], [5.718, 2.462, 7.247], [6.717, 1.208, 9.016], [1.94, 2.098, 8.706], [5.551, 7.395, 6.422], [3.291, 2.781, 6.849], [3.844, 4.709, 0.874], [3.4, 8.801, 9.271], [7.883, 5.669, 10.483], [9.099, 0.745, 9.248], [0.704, 9.085, 9.012], [7.404, 8.536, 7.153], [8.812, 7.342, 8.88], [1.137, 5.686, 0.962], [5.548, 6.334, 2.084], [1.648, 7.921, 5.2], [3.097, 6.886, 1.745], [10.389, 2.826, 8.706], [9.508, 9.687, 7.875], [2.222, 4.089, 4.945], [0.292, 3.231, 1.214], [2.461, 4.897, 7.724], [10.48, 7.537, 7.097], [2.187, 3.755, 2.462], [4.13, 6.722, 8.186], [3.397, 6.19, 5.737], [5.279, 10.002, 7.838], [4.963, 4.773, 7.189], [4.711, 3.705, 5.083], [8.767, 4.795, 8.393], [10.282, 7.297, 4.558], [6.406, 4.353, 0.913], [10.154, 4.829, 10.502], [7.898, 6.49, 1.863], [0.801, 5.763, 5.915], [6.629, 4.243, 3.414], [10.291, 6.375, 2.414], [3.895, 5.218, 3.413], [10.801, 4.603, 3.937], [0.121, 5.06, 8.055], [0.648, 9.677, 6.454], [7.373, 8.092, 0.025], [4.7, 3.038, 2.46]], "Mo": [[4.256, 8.081, 3.755], [7.43, 7.845, 4.053], [4.868, 0.267, 2.752], [7.901, 10.826, 3.607], [3.275, 9.649, 1.427], [3.102, 1.804, 4.038], [9.714, 1.071, 1.904], [4.328, 0.613, 5.979], [3.025, 2.135, 0.301], [5.49, 2.062, 0.097], [5.225, 10.376, 10.677], [7.589, 10.859, 0.669], [1.742, 0.691, 2.123], [9.017, 9.372, 5.385], [0.255, 2.182, 3.883], [7.51, 0.294, 6.544], [6.248, 1.738, 4.647], [2.83, 10.123, 4.368], [9.895, 1.034, 6.227], [5.825, 9.653, 5.062], [8.524, 2.737, 10.851], [8.728, 2.461, 4.461], [8.907, 4.028, 1.932], [0.185, 9.998, 0.906], [10.926, 10.544, 3.949], [4.042, 3.587, 9.438], [9.134, 8.926, 2.287], [1.173, 8.572, 2.666], [7.121, 2.11, 2.116], [6.134, 8.994, 2.11]]}}, "structure_relaxed_by_dft": {"cubic_cell_side_angstrom": 10.937, "positions_angstrom": {"Cu": [[8.52, 5.415, 4.232], [6.658, 3.695, 9.23], [5.432, 5.768, 10.107], [1.518, 4.047, 10.147], [9.464, 9.067, 10.194], [1.821, 7.327, 7.719], [2.602, 10.747, 7.744], [6.709, 5.982, 8.016], [4.33, 1.121, 8.806], [8.362, 2.538, 7.573], [7.463, 9.819, 9.163], [3.473, 8.844, 6.536], [2.724, 6.14, 10.016], [1.574, 1.018, 5.863], [0.532, 1.476, 10.649], [1.666, 6.109, 3.594], [5.83, 5.864, 4.956], [0.253, 7.033, 9.596], [1.869, 8.196, 10.917], [9.638, 7.041, 0.397], [2.371, 10.823, 10.236], [7.177, 4.137, 6.048], [0.747, 3.098, 6.763], [8.403, 6.496, 6.348], [4.581, 7.747, 0.111], [0.301, 0.664, 8.147], [9.674, 4.247, 6.174], [5.872, 8.029, 9.013], [5.785, 2.415, 7.261], [6.983, 1.17, 9.048], [2.026, 2.114, 8.783], [5.456, 7.526, 6.472], [3.309, 2.722, 6.876], [3.747, 4.789, 0.861], [3.413, 8.859, 9.117], [7.867, 5.558, 10.517], [9.385, 0.536, 9.766], [0.761, 9.335, 8.968], [7.403, 8.62, 7.101], [8.66, 7.264, 8.826], [1.096, 5.797, 0.961], [5.488, 6.337, 1.992], [1.608, 7.908, 5.239], [3.108, 6.961, 1.796], [10.432, 2.869, 8.886], [9.508, 9.85, 7.862], [2.162, 4.03, 5.005], [0.289, 3.265, 1.226], [2.409, 4.805, 7.756], [10.423, 7.644, 7.115], [2.174, 3.822, 2.471], [4.087, 6.665, 8.192], [3.352, 6.156, 5.778], [5.328, 10.054, 7.788], [4.912, 4.685, 7.187], [4.692, 3.647, 5.066], [8.734, 4.752, 8.393], [10.266, 7.322, 4.609], [6.324, 4.298, 0.856], [10.192, 4.834, 10.464], [7.831, 6.451, 1.974], [0.75, 5.754, 5.957], [6.574, 4.357, 3.355], [10.295, 6.433, 2.498], [3.93, 5.226, 3.455], [10.792, 4.604, 3.942], [0.096, 5.198, 8.148], [0.691, 9.74, 6.43], [7.275, 7.993, 0.053], [4.715, 3.079, 2.382]], "Mo": [[4.235, 7.976, 3.93], [7.359, 7.841, 4.095], [4.937, 0.345, 2.644], [7.936, 10.819, 3.603], [3.367, 9.657, 1.481], [3.098, 1.846, 3.938], [9.746, 1.079, 1.855], [4.303, 0.629, 5.813], [3.161, 2.161, 0.307], [5.657, 1.844, 0.137], [5.268, 10.29, 10.626], [7.611, 10.694, 0.759], [1.777, 0.68, 2.109], [9.028, 9.388, 5.352], [0.283, 2.195, 3.783], [7.412, 0.375, 6.494], [6.283, 1.764, 4.598], [2.808, 10.043, 4.274], [9.833, 0.98, 6.009], [5.816, 9.684, 5.035], [8.575, 2.745, 10.85], [8.773, 2.519, 4.374], [8.954, 4.127, 1.894], [0.175, 10.003, 0.837], [0.034, 10.46, 3.853], [4.059, 3.649, 9.496], [9.079, 8.931, 2.206], [1.201, 8.568, 2.626], [7.215, 2.184, 2.101], [6.046, 8.914, 2.151]]}}, "notes_on_the_results": {"known_limit": "A later test found that the cells of amorphous Cu₇₀Mo₃₀ have partly unmixed. On average, Cu is 90% of the atoms in a cell's richer half and 48% in the other, where a random mix would give about 77% and 63%. The means over the cells may therefore depend on their size, and needn't be a uniform film's."}, "run_times": ["tight r²SCAN relaxation in our DFT code, 6 runs (100 atoms): 29 to 76 s each on 16 vCPUs (AMD EPYC, Intel Xeon).", "r²SCAN relaxations in our DFT code at a strain of each sign, 26 runs (100 atoms): 50 to 239 s each on 16 vCPUs (AMD EPYC, Intel Xeon)."]}